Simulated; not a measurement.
{"material": "amorphous Si₆₁La₃₀B₉ oxide", "family": "silicate glasses and oxynitrides", "design": {"base": "Si", "second": "La", "second_percent": 30, "third": "B", "third_percent": 9, "fourth": null, "fourth_percent": 0, "nitrogen": 0}, "nominal_atomic_percent": {"B": 3.21, "La": 10.7, "O": 64.35, "Si": 21.75}, "method": "One cell of this glass, which learned potentials quenched from the melt and DFT then relaxed. One cell's values scatter about the glass's. Springs kept the hot anions from pairing. So fast a quench leaves more disorder than a real glass has, and the composition may really crystallise or unmix. VASP then calculated the cells in r²SCAN+rVV10 at one k-point, without spin. A cell counts as relaxed if no force is over 0.15 eV/Å. A learned potential proposes how the ions follow a strain or a field, and directions in which it slides are pinned. That can leave one cell's modulus a fifth too high. The moduli are Voigt's averages, an upper bound. Neighbours are counted within 1.32 times the cation's usual distance to its three nearest anions, and their means are over the cations. The mean bond length averages each kind of bond's median. The formation energy is from the elements' crystals and molecules, whose runs had their own cutoff and k-meshes, with no correction. The electrons' responses are plain r²SCAN's. The spectrum is of independent electrons on a finer mesh, with the empty bands raised by HSE06's shift. Tauc's line is fitted where α is 30,000 to 200,000 per cm, and no gap is given where it ends well below the cells' lowest transitions. The index is at 633 nm, from ε∞ in a finite field, with that spectrum's dispersion.", "check_against_measurements": {"summary": "Against measurements on dense films and bulk glasses of oxides and oxynitrides, this method's mean error, and its root-mean-square error in a change, were: density 1% low and 5% (45 cases); Young's modulus 18% low and 21% (29 cases); index 1% high and 3% (34 cases); dielectric constant κ 3% low and 37% (76 cases); Tauc gap 13% low and 23% (31 cases, and 1 with no value). Over amorphous materials of all sorts, they were 1% high and 2% for 50 bond lengths, and 1% high and 13% for 53 coordination numbers. No formation energy or thermal conductivity was compared.", "properties": {"density": {"bar": "met", "least_change_taken_as_resolved": "12%"}, "Young's modulus": {"bar": "missed, with an error in a change of 21% (23% among films), against a bar of 11% and 64% for predicting no change", "least_change_taken_as_resolved": "26%"}, "refractive index": {"bar": "missed, with an error in a change of 4.1% among films, against a bar of 3.5% and 19% for predicting no change", "least_change_taken_as_resolved": "7%"}, "dielectric constant κ": {"bar": "missed, with an error in a change of 37% (45% among films), against a bar of 15% and 90% for predicting no change", "least_change_taken_as_resolved": "57%"}, "Tauc gap": {"bar": "missed, with an error in a change of 23%, against a bar of 9% and 39% for predicting no change", "least_change_taken_as_resolved": "26%"}, "mean bond length": {"bar": "missed, with an error in a change of 2.7% among films, against a bar of 2% and 22% for predicting no change", "least_change_taken_as_resolved": "4%"}, "mean coordination number": {"bar": "missed, with an error in a change of 13% (15% among films), against a bar of 10% and 69% for predicting no change", "least_change_taken_as_resolved": "17%"}}}, "known_limit": "In the comparison with measurements, five of nine films with much La or Zr had a calculated κ of 1.6 to 1.8 times the measured one, though two of LaLuO₃ had a third too little. So a rise in κ that comes from adding either may not be real.", "atoms_in_the_cell": {"B": 4, "La": 10, "O": 65, "Si": 22}, "density_g_per_cm3": 3.701, "youngs_modulus_gpa": 73.109, "mean_coordination": 4.861, "mean_bond_length_angstrom": 1.992, "formation_energy_ev_per_atom": -3.182, "static_dielectric_constant": 9.201, "refractive_index": 1.683, "tauc_gap_ev": 6.315, "bulk_modulus_gpa": 59.243, "shear_modulus_gpa": 28.242, "electronic_dielectric_constant": 2.79, "hse06_gap_between_levels_at_gamma_ev": 5.893, "failures": [], "structure_from_the_learned_potential": {"cubic_cell_side_angstrom": 11.166, "positions_angstrom": {"B": [[2.937, 4.251, 2.682], [0.795, 5.105, 0.568], [1.926, 10.082, 10.82], [3.743, 5.432, 6.985]], "La": [[1.777, 1.537, 0.906], [8.349, 7.483, 7.297], [0.05, 4.122, 3.399], [5.365, 10.949, 0.515], [7.801, 9.635, 3.094], [9.444, 9.939, 10.743], [2.493, 1.336, 4.897], [10.23, 3.326, 9.418], [0.713, 6.783, 9.153], [9.952, 1.517, 5.995]], "O": [[8.712, 6.181, 0.675], [10.7, 0.925, 8.284], [2.568, 5.074, 6.36], [2.205, 0.338, 8.419], [0.493, 9.563, 7.741], [5.98, 6.934, 1.088], [6.455, 3.191, 8.412], [0.79, 0.41, 6.177], [7.171, 7.047, 9.856], [10.718, 7.384, 6.928], [1.615, 2.422, 9.953], [8.077, 7.122, 3.184], [3.637, 7.398, 2.025], [7.313, 4.643, 3.588], [1.469, 6.297, 0.909], [2.962, 10.772, 0.244], [6.401, 0.105, 9.779], [0.589, 4.675, 8.062], [7.331, 8.993, 5.489], [7.49, 6.212, 5.666], [0.188, 9.14, 5.005], [4.373, 4.572, 7.826], [8.858, 2.092, 10.827], [10.377, 6.036, 2.678], [6.151, 11.146, 4.761], [5.574, 9.14, 2.505], [9.745, 7.776, 9.962], [0.667, 10.579, 10.866], [4.318, 6.632, 6.67], [3.868, 8.814, 8.124], [2.541, 3.058, 3.165], [2.448, 10.351, 4.044], [10.149, 0.896, 1.503], [8.964, 3.209, 7.372], [9.293, 0.154, 4.007], [0.896, 3.917, 1.238], [0.217, 1.65, 3.651], [4.549, 1.916, 5.564], [8.23, 9.665, 8.578], [3.021, 6.649, 9.347], [0.456, 3.519, 5.648], [7.906, 0.98, 7.821], [2.207, 8.863, 10.202], [0.017, 5.173, 10.647], [4.179, 1.999, 0.802], [6.013, 10.446, 7.308], [4.889, 8.469, 10.454], [9.508, 8.536, 1.686], [8.566, 2.8, 2.304], [3.859, 4.468, 1.693], [2.271, 5.404, 3.191], [9.02, 5.47, 9.097], [0.28, 10.308, 2.695], [7.144, 2.312, 5.844], [6.209, 2.213, 3.461], [1.395, 7.955, 3.056], [5.615, 6.695, 3.696], [4.881, 4.092, 10.398], [6.303, 3.594, 1.301], [7.614, 0.424, 1.432], [4.103, 2.128, 8.917], [2.132, 8.051, 6.323], [4.609, 9.05, 5.647], [7.201, 9.153, 0.283], [2.142, 2.658, 7.318]], "Si": [[8.721, 6.521, 10.257], [1.397, 4.05, 6.854], [6.339, 7.882, 10.99], [2.189, 6.796, 2.284], [7.102, 6.166, 4.132], [3.549, 8.128, 9.564], [1.196, 9.422, 3.723], [7.519, 2.518, 7.434], [5.194, 7.572, 2.38], [4.944, 3.519, 8.888], [3.724, 8.145, 6.661], [9.268, 6.969, 2.011], [7.119, 10.834, 8.433], [7.065, 3.351, 2.69], [0.573, 8.529, 6.445], [0.75, 0.011, 7.756], [4.779, 3.494, 0.742], [10.539, 0.426, 3.031], [5.961, 1.617, 4.95], [6.017, 9.863, 5.813], [8.68, 1.604, 1.151], [2.517, 1.911, 8.726]]}}, "structure_relaxed_by_dft": {"cubic_cell_side_angstrom": 11.151, "positions_angstrom": {"B": [[2.92, 4.22, 2.667], [0.754, 5.086, 0.58], [1.91, 10.039, 10.826], [3.77, 5.426, 6.963]], "La": [[1.778, 1.53, 0.951], [8.327, 7.442, 7.284], [11.132, 4.131, 3.424], [5.349, 10.928, 0.483], [7.755, 9.636, 3.081], [9.421, 9.966, 10.692], [2.476, 1.384, 4.939], [10.22, 3.309, 9.403], [0.714, 6.778, 9.14], [9.931, 1.446, 5.995]], "O": [[8.719, 6.186, 0.699], [10.671, 0.859, 8.354], [2.581, 5.062, 6.36], [2.217, 0.325, 8.46], [0.534, 9.508, 7.751], [5.983, 6.919, 1.095], [6.482, 3.179, 8.388], [0.791, 0.402, 6.227], [7.176, 7.037, 9.85], [10.697, 7.363, 6.89], [1.639, 2.423, 9.985], [8.041, 7.132, 3.18], [3.62, 7.346, 1.979], [7.285, 4.655, 3.574], [1.427, 6.279, 0.921], [2.931, 10.73, 0.297], [6.46, 0.126, 9.76], [0.57, 4.68, 8.037], [7.302, 8.986, 5.479], [7.467, 6.189, 5.655], [0.209, 9.16, 4.996], [4.422, 4.567, 7.786], [8.834, 2.093, 10.817], [10.374, 6.09, 2.729], [6.142, 11.15, 4.746], [5.519, 9.137, 2.481], [9.748, 7.773, 9.973], [0.642, 10.521, 10.838], [4.338, 6.632, 6.639], [3.862, 8.805, 8.098], [2.536, 3.013, 3.141], [2.471, 10.39, 4.045], [10.114, 0.88, 1.503], [8.989, 3.197, 7.328], [9.283, 0.123, 4.008], [0.831, 3.901, 1.267], [0.193, 1.651, 3.66], [4.546, 1.934, 5.587], [8.214, 9.638, 8.506], [3.024, 6.625, 9.289], [0.501, 3.477, 5.628], [7.912, 0.973, 7.749], [2.216, 8.829, 10.193], [0.001, 5.156, 10.622], [4.194, 1.987, 0.77], [5.974, 10.456, 7.292], [4.893, 8.442, 10.421], [9.486, 8.569, 1.698], [8.551, 2.804, 2.319], [3.834, 4.442, 1.667], [2.256, 5.372, 3.19], [9.014, 5.458, 9.094], [0.325, 10.316, 2.671], [7.151, 2.332, 5.799], [6.167, 2.235, 3.442], [1.432, 7.962, 3.073], [5.573, 6.701, 3.7], [4.887, 4.102, 10.362], [6.302, 3.604, 1.276], [7.571, 0.443, 1.452], [4.127, 2.121, 8.891], [2.131, 8.013, 6.292], [4.586, 9.056, 5.616], [7.189, 9.151, 0.286], [2.132, 2.651, 7.349]], "Si": [[8.726, 6.513, 10.26], [1.406, 4.043, 6.85], [6.337, 7.869, 10.982], [2.169, 6.773, 2.289], [7.065, 6.173, 4.121], [3.549, 8.106, 9.536], [1.233, 9.438, 3.718], [7.53, 2.525, 7.387], [5.162, 7.562, 2.367], [4.967, 3.516, 8.857], [3.72, 8.134, 6.631], [9.259, 7.0, 2.032], [7.116, 10.826, 8.387], [7.041, 3.363, 2.679], [0.579, 8.506, 6.422], [0.758, 11.131, 7.807], [4.778, 3.494, 0.717], [10.525, 0.414, 3.027], [5.945, 1.635, 4.934], [5.991, 9.867, 5.795], [8.652, 1.609, 1.16], [2.534, 1.904, 8.749]]}}, "run_times": ["melt and quench on the learned potential PET-MAD-S 1.6 (with VASP's single points, to correct its pressure), 6 runs (101 atoms): 3,577 to 8,761 s each on 4 vCPUs (AMD EPYC, Intel Xeon).", "r²SCAN+rVV10 relaxation in VASP, 6 runs (101 atoms): 383 to 1,418 s each on 16 vCPUs (AMD EPYC, Intel Xeon).", "r²SCAN response to a field in VASP, 4 runs (101 atoms): 1,024 to 3,179 s each on 16 vCPUs (AMD EPYC, Intel Xeon).", "r²SCAN+rVV10 force constants in VASP, 4 runs (101 atoms): 665 to 795 s each on 16 vCPUs (AMD EPYC, Intel Xeon).", "r²SCAN+rVV10 elastic constants in VASP, 6 runs (101 atoms): 1,046 to 1,661 s each on 16 vCPUs (AMD EPYC).", "HSE06 levels in VASP, 4 runs (101 atoms): 204 to 375 s each on 16 vCPUs (AMD EPYC, Intel Xeon).", "r²SCAN optical spectrum in VASP, 4 runs (101 atoms): 511 to 825 s each on 16 vCPUs (Intel Xeon).", "r²SCAN response to a field in VASP (again, by damped steps, as the Born charges had missed their sum rule) (101 atoms): 3,005 s on 16 vCPUs (AMD EPYC)."]}